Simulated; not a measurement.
{"formula": "Sc5InAl4", "space_group": "P4/mmm", "property": "optical response and colour of a metal", "method": {"name": "r²SCAN", "program": "dft", "known_error": "In our tests on 21 metals, its reflectance near 633 nm missed the measured one by 4 percentage points in the median, but by 19 to 28 in copper, TiN and AuAl₂, and in an earlier test by 38 in VN."}, "notes": ["The spectrum is that of independent particles, without local fields or spin–orbit coupling. The free electrons' damping isn't calculated, but taken as 0.1 eV. The transitions between bands are smeared by 0.1 eV, and their lifetimes, which would smooth peaks and dips, are left out.", "A reflectance is a flat surface's at normal incidence, and the colour is that of its mirror reflection in daylight. They and ε are means over polarisations. The film is free-standing and has that mean ε, and the sunlight is AM1.5G. The sphere is far smaller than the wavelength, and a value for a range is a mean over photon energy.", "The lowest plasmon is taken as the first energy at which ε₁ rises through zero with an ε₂ under 2, or under 5 if that zero is sharp. The strongest peak of energy loss can lie far higher. Over 8 eV ε₁ often grazes zero, so the plasmon can be many eV wide, and another zero could have counted. Its energy hasn't been tested against measurement."], "structure": {"cell": {"a": 3.384, "c": 17.275}, "sites": [["Sc", "1a", 0, 0, 0], ["Sc", "2g", 0, 0, 0.1931], ["Sc", "2g", 0, 0, 0.3897], ["In", "1d", 0.5, 0.5, 0.5], ["Al", "2h", 0.5, 0.5, 0.0964], ["Al", "2h", 0.5, 0.5, 0.2908]], "relaxed_in": "r²SCAN", "starting_structure": "a calculated one from the Alexandria database"}, "values": {"unscreened_plasma_energy_of_free_electrons_eV": 3.01, "least_unscreened_plasma_energy_over_polarisations_eV": 2.16, "polarisation_of_plasmon_and_onset": "across c", "lowest_plasmon_eV": 14.07, "interband_onset_eV": null, "reflectance_percent": {"450 nm": 54, "550 nm": 59, "633 nm": 61, "650 nm": 61}, "permittivity_at_633_nm": {"ε1": -2.9, "ε2": 28}, "interband_ε2": {"0.5 eV": 22, "0.75 eV": 19, "1 eV": 23, "1.25 eV": 30, "1.5 eV": 36, "2 eV": 27, "3 eV": 13, "5 eV": 6.5}, "plasmonic_quality_−ε1/ε2_at_633_nm": 0.1, "colour_CIELAB": {"L*": 81, "a*": -1, "b*": 4, "C*": 4}, "sunlight_absorbed_by_an_opaque_piece_percent": 43, "daylight_through_a_10_nm_film_percent": 19, "width_of_hyperbolic_range_eV": 0.0, "absorption_of_a_small_sphere_in_water_um2_per_um3": {"400 to 700 nm": 15, "700 to 1350 nm": 3.3}, "mean_interband_ε2_from_800_to_2500_nm": 25}, "ground_state": {"method": "r²SCAN", "program": "dft", "energy_above_hull_meV_per_atom": 20, "magnetic_order": "none"}, "notes_on_the_results": {"notes": ["The free electrons' plasma energy is 3.01 eV (3.4 across c and 2.2 along c). The plasmon is given for light polarised across c, where the crystal conducts best. That polarisation's ε₁ first rises through zero at 0.58 eV, but with an ε₂ of 21 that is too damped to count as a plasmon. The lowest zero that is sharp, or has little loss, is the plasmon at 14.07 eV.", "Up to 8 eV, the mean ε₂ of the transitions between bands has local peaks of 37 at 1.6 eV and 11 at 6.1 eV. For light polarised across c, the ε₂ of the transitions between bands is already over 1 at 0.3 eV, the lowest energy that is looked at, so no onset is given. A clear window, in which it stays under 1 just above the plasmon, is looked for only where the plasmon lies under 5 eV.", "Between 0.5 and 5 eV, a small sphere of it in water absorbs with its most prominent peak at 4.68 eV, where its cross-section for each volume is 70 μm² per μm³ and ε is −1.2 + 5.7i. The sphere's plasmon needs ε₁ near −3.5 and a small ε₂.", "From 5.04 eV to 5.35 eV, ε₁ is negative for one polarisation and positive for another, and that is the widest of several such stretches. But to count as hyperbolic it has to be larger in size than ε₂ in both, and no such range is 0.05 eV wide. Within that stretch it comes nearest at 5.16 eV, where ε is −0.53 + 6.9i across c and 0.48 + 6.3i along c."]}, "run_times": {"this_property": ["r²SCAN single point with independent-particle optics (10 atoms, 324 k-points, 162-point k-mesh for the optics, 126 bands, k·p interpolation between the k-points): 62 s on 4 vCPUs (AMD EPYC)."]}}